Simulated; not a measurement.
{"formula": "Ra2UTiO6", "space_group": "I4/mmm", "property": "band gap", "method": {"name": "HSE06, without phonons or spin–orbit coupling", "program": "dft", "known_error": "We have no test on such magnets, and in our tests on four magnetic dioxides of actinides HSE06 missed the measured gap by 0.3 eV on average."}, "notes": ["Whether the gap is direct is judged in the zone of the magnetic cell, which is twice as large as the crystal's primitive cell and folds its bands.", "HSE06 can hold up moments and open a false gap in a compound that is really a metal, as many with one d electron or a mixed valence are.", "Spin–orbit coupling, which is left out, splits a partly filled f shell, and may change this gap markedly.", "The remaining notes are on the crystal's structure and ground state.", "Nearly all the compounds of Ra from which the hull is built are copies of like elements' compounds, so a missing competing phase is likelier than usual.", "The ground state's moments on uranium are the spins alone, without the orbital moments that spin–orbit coupling brings. The real moments on uranium, and their order, may be quite different, or they may vanish.", "An order of f orbitals can distort a crystal far more here than it really does.", "r²SCAN+U can choose the wrong magnetic order, or give one to a crystal that really has none."], "structure": {"cell": {"a": 6.063, "c": 8.434}, "sites": [["Ra", "4d", 0, 0.5, 0.25], ["U", "2a", 0, 0, 0], ["Ti", "2b", 0, 0, 0.5], ["O", "4e", 0, 0, 0.2624], ["O", "8h", 0.2498, 0.2498, 0]], "relaxed_in": "r²SCAN+U (U = 1 eV on uranium and 1.4 eV on Ti)", "starting_structure": "a guess, made by putting other elements into another crystal's structure, with its cell estimated from like compounds, by learned potentials and a fit to DFT's volumes"}, "values": {"band_gap_eV": 2.24, "gap_type": "indirect", "least_direct_gap_eV": 2.29, "band_gap_with_spin_orbit_eV": null, "sizes_of_the_largest_moments_within_atomic_spheres_μB": {"U": 0.88, "Ti": 0.68}}, "ground_state": {"method": "r²SCAN+U", "program": "dft", "energy_above_hull_meV_per_atom": 0, "band_gap_eV": 1.38, "band_gap_with_spin_orbit_eV": 1.25, "magnetic_order": "antiferromagnetic"}, "notes_on_the_results": {"notes": ["HSE06 with spin–orbit coupling isn't set up here for magnets. The change that the coupling makes in r²SCAN+U would leave a gap of 2.11 eV, but what it does to this partly filled shell there needn't hold in HSE06.", "The remaining notes are on the crystal's structure and ground state.", "The crystal's relaxation began in space group Fm-3m with 10 atoms in the primitive cell, and didn't keep that symmetry."]}, "run_times": {"this_property": ["HSE06 single point with band energies, 2 runs (20 atoms, 16 k-points, bands at 5 k-points, spin-polarised): 6.0 to 9.2 min each on 32 vCPUs (Intel Xeon).", "PBEsol+U single point, 2 runs (20 atoms, 8 k-points, spin-polarised): 18 to 23 s each on 4 vCPUs (Intel Xeon).", "PBEsol+U search for the lowest filling of the orbitals (20 atoms, 8 k-points, spin-polarised, light settings): 3.6 min on 4 vCPUs (Intel Xeon).", "Together these used 8.4 vCPU-hours."]}}